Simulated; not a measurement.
{"formula": "Zr2FeRh", "space_group": "P4/mmm", "property": "plasma frequency and Fermi velocity", "method": {"name": "r²SCAN", "program": "The DFT code and BoltzTraP2 26.3.1", "known_error": "In our tests on 28 metals, its plasma frequencies missed the measured ones by 13% in the median and were mostly too high, most of all in the magnets Fe and FeSn, at 1.7 and 2.6 times the measured."}, "notes": ["BoltzTraP2 interpolated the bands from 664 irreducible k-points. The sums over the Fermi surface are at 300 K, without spin–orbit coupling. The plasma frequency is Drude's, unscreened. All electrons are taken to have one mean free path λ, which isn't calculated. Correlations that make electrons heavier are left out.", "These are the figures of the magnetic order that is given, and can change much with that order.", "The remaining notes are on the crystal's structure and ground state.", "r²SCAN puts the magnetic metals Cr, Fe and Co too low in energy beside many of their compounds, so one that has been made can seem unstable, most of all where that element is among its competing phases.", "r²SCAN can give a metal moments that are too large, or that the real one lacks, and can choose the wrong order."], "values": {"plasma_frequency_eV": 4.49, "rms_fermi_velocity_1e5_m_per_s": 4.86, "resistivity_times_mean_free_path_1e-16_ohm_m2": 12.6, "lowest_plasma_frequency_eV": 4.15, "highest_plasma_frequency_eV": 4.64, "resistivity_times_mean_free_path_along_best_axis_1e-16_ohm_m2": 11.4, "resistivity_times_mean_free_path_along_worst_axis_1e-16_ohm_m2": 15.6, "spin_polarisation_of_current_percent": 54}, "structure": {"cell": {"a": 3.236, "c": 6.501}, "sites": [["Zr", "2g", 0, 0, 0.2412], ["Fe", "1c", 0.5, 0.5, 0], ["Rh", "1d", 0.5, 0.5, 0.5]], "relaxed_in": "r²SCAN", "starting_structure": "a guess, made by putting other elements into a known structure and scaling its cell"}, "ground_state": {"method": "r²SCAN", "program": "dft", "energy_above_hull_meV_per_atom": 45, "magnetic_order": "ferromagnetic"}, "notes_on_the_results": {"notes": ["The plasma frequency is 4.64 eV in the ab plane and 4.15 along c, with a root mean square of 4.49.", "The resistivity times λ is 11.4 × 10⁻¹⁶ Ω m² in the ab plane and 15.6 along c, with a harmonic mean of 12.6.", "The mean plasma frequency is 3.94 eV for the majority spin and 2.14 eV for the minority spin, which add in squares. In these sums the two spins have 0.41 and 0.15 states per eV and atom, with root-mean-square velocities of 4.97 and 4.51 × 10⁵ m/s. With one relaxation time, the current's spin polarisation is 54%, in favour of the majority spin."]}, "run_times": {"this_property": ["r²SCAN single point with band energies, 5 runs (4 atoms, 3,600 k-points, spin-polarised): from 13 s (bands at 664 k-points) to 15 s (bands at 320 k-points) on 16 vCPUs (AMD EPYC), summing to 70 s.", "BoltzTraP2, band interpolation and Boltzmann transport, 3 runs (4 atoms, 9 bands): from 10 s (108 irreducible k-points) to 11 s (664 irreducible k-points) on 4 vCPUs (AMD EPYC), summing to 31 s.", "Together these used 21 vCPU-minutes."]}}